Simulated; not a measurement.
{"formula": "ZrAg4", "space_group": "Pnma", "property": "electric field gradients and quadrupole couplings", "method": {"name": "r²SCAN", "program": "dft", "known_error": "In our tests on 74 crystals, 83 quadrupole couplings of various elements lay typically 10% from the measured ones, and within 25% four times in five, though small ones can be far off."}, "notes": ["The gradients are for atoms at rest. Vzz is the tensor's principal value of largest size. A coupling is the size of eQVzz/h, for the isotope's tabulated quadrupole moment Q (Stone, IAEA, INDC(NDS)-0833, 2021). A site's number counts its element's sites in the structure's order."], "caution": "Some of these results are doubtful; see the notes after them.", "values": {"sites": {"Zr": {"Vzz_1e21_V_per_m2": 1.85, "asymmetry": 0.1, "Vzz_axis": "towards a neighbouring Ag", "isotope": "91Zr", "quadrupole_coupling_size_MHz": 7.86, "highest_NQR_line_MHz": 2.35}, "Ag1": {"Vzz_1e21_V_per_m2": 3.61, "asymmetry": 0.09}, "Ag2": {"Vzz_1e21_V_per_m2": 2.01, "asymmetry": 0.18}, "Ag3": {"Vzz_1e21_V_per_m2": -3.01, "asymmetry": 0.57}, "Ag4": {"Vzz_1e21_V_per_m2": -1.49, "asymmetry": 0.51}}}, "structure": {"cell": {"a": 5.07, "b": 4.904, "c": 14.483}, "sites": [["Zr", "4c", 0.1548, 0.25, 0.0964], ["Ag", "4c", 0.1548, 0.25, 0.2988], ["Ag", "4c", 0.1599, 0.25, 0.502], ["Ag", "4c", 0.1725, 0.25, 0.8962], ["Ag", "4c", 0.1742, 0.25, 0.7002]], "relaxed_in": "r²SCAN", "starting_structure": "a guess, made by putting other elements into another crystal's structure, and relaxing or resizing it with learned potentials"}, "ground_state": {"method": "r²SCAN", "program": "dft", "energy_above_hull_meV_per_atom": 14, "magnetic_order": "none"}, "notes_on_the_results": {"notes": ["Among the atoms of Zr, Vzz lies along 2 different directions.", "At Ag1, Ag2, Ag3 and Ag4, a coarser mesh of k-points may change the gradient by up to a quarter, or by 0.04 × 10²¹ V/m² where it is small."]}, "run_times": {"this_property": ["r²SCAN single point with electric field gradients, 2 runs (20 atoms): 20 s (540 k-points) and 21 s (270 k-points) on 16 vCPUs."]}}